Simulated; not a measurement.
{"formula": "Ce2MgCu2", "space_group": "P4/mbm", "property": "orbital make-up of the electronic states", "method": {"name": "r²SCAN, with Löwdin's projections of the states", "program": "our DFT code", "known_error": "In our tests on 61 crystals, our DFT code and VASP agreed within 0.05 eV on a centre and 1 point on a share nine times in ten, but another choice of orbitals often changes a share by 10 to 60% of itself, and typically moves a centre by 0.1 eV, or by 0.3 for an early metal's d and 0.7 for a metal's p."}, "notes": ["Our DFT code projects the states on free atoms' orbitals, made orthogonal by Löwdin's method, and our own script averages over energy, so counts and shares are approximate.", "A shell's centre is the mean energy of the middle 80% of its filled states, over all its element's atoms, and its marks are the means around their 10% and 90% points. Its count includes its share of the bonds, so a formally empty shell has one too.", "Energies are from the Fermi level, and states are counted down to −12 eV, or −17 for Ce 5d. A shell may have gaps between its marks, so its centre is a mean and needn't be a level. Weight in a distant band can pull a mark far out, and the centre too.", "Densities of states are of both spins, and are converged to about 5%, except beside narrow peaks and in dips. Those at the Fermi level are averaged over about 0.1 eV, so beside a steep edge they take in its tail.", "The rest of the states lies in shells that aren't named, such as most elements' outer s, or in no orbital, as between the atoms. Most metals' empty p shells aren't projected on, so their neighbours' counts and shares take in part of that weight.", "The d shell of Ce is wide enough to take in part of the neighbours' states, so its weight in the filled states and at the Fermi level can be too high.", "These states are calculated without spin–orbit coupling, which would split Ce 4f.", "The remaining notes are on the crystal's structure and ground state.", "r²SCAN leaves the 4f electron of trivalent Ce at the Fermi level, which can make an insulator a metal. A partly filled 4f shell has several states in r²SCAN, and a calculation can end in one that is up to 0.1 eV per atom above the lowest.", "r²SCAN can give a metal moments that are too large, or that the real one lacks, and can choose the wrong order."], "values": {"filled_shells": {"Ce 5d": {"electrons_per_atom": 2.6, "centre_eV": -1.82, "lower_mark_eV": -4.0, "upper_mark_eV": -0.2}, "Ce 4f": {"electrons_per_atom": 1.1, "centre_eV": -0.34, "lower_mark_eV": -1.4, "upper_mark_eV": -0.1}, "Cu 3d": {"electrons_per_atom": 9.7, "centre_eV": -3.39, "lower_mark_eV": -3.8, "upper_mark_eV": -2.9}}, "states_at_the_fermi_level_per_eV_per_atom": 0.97, "mean_states_per_eV_per_atom_in_ranges_from_the_fermi_level": {"−1.5 to 0 eV": 0.81, "−0.3 to 0 eV": 1.36, "0 to 0.3 eV": 1.04, "0 to 1.5 eV": 2.6}, "shares_at_the_fermi_level_percent": {"Ce 5d": 42, "Ce 4f": 35, "Cu 3d": 2, "the rest": 20}, "states_at_the_fermi_level_per_eV_per_atom_of_its_element": {"Ce 5d": 1.03, "Ce 4f": 0.85, "Cu 3d": 0.054}}, "structure": {"cell": {"a": 7.893, "c": 3.756}, "sites": [["Ce", "4g", 0.1707, 0.6707, 0], ["Mg", "2b", 0, 0, 0.5], ["Cu", "4h", 0.3808, 0.8808, 0.5]], "relaxed_in": "r²SCAN", "starting_structure": "a calculated one from the Materials Project"}, "ground_state": {"method": "r²SCAN", "program": "our DFT code", "energy_above_hull_meV_per_atom": 0, "magnetic_order": "antiferromagnetic"}, "notes_on_the_results": {"notes": ["Within 1.5 eV of the Fermi level the density of states, per eV and atom and averaged over about 0.1 eV, is highest (6.56) at the upper end of that range. Within 1.5 eV of the Fermi level it is lowest (0.17) at −1.40 eV."]}, "run_times": {"this_property": ["Our DFT code, r²SCAN single point with density of states (20 atoms, 6×6×6 k-mesh, 11×11×11 k-mesh for the density of states, spin-polarised): 6.5 min on 16 vCPUs (AMD EPYC)."]}}